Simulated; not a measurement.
{"formula": "YScSbTe", "space_group": "R3m", "property": "Bader charges", "method": {"name": "r²SCAN+rVV10, with Bader's analysis of the density", "program": "our DFT code", "known_error": "In our tests on over 100 crystals, our DFT code's and VASP's mean charges of an element differed by 0.01 e in the median, and by about 0.3 e at most, in perchlorates, where our DFT code's match a calculation with all the electrons."}, "notes": ["A Bader charge is not an oxidation state: in a salt it's usually smaller, and in an alloy it also counts how the atoms share the space.", "Our own script averages the atoms' charges, and gives any maximum of the density on a bond between two like atoms of a non-metal or metalloid to those atoms.", "Electrons between the atoms, as in an electride, count as an atom's unless the density has a maximum there.", "The values leave out spin–orbit coupling."], "caution": "The crystal's structure or ground state is in some doubt; see the notes after the results.", "values": {"mean_charges_e": {"Y": 1.6, "Sc": 1.58, "Sb": -1.78, "Te": -1.4}, "mean_basin_volumes_Å3": {"Y": 18.4, "Sc": 12.2, "Sb": 39.2, "Te": 39.9}}, "structure": {"cell": {"a": 4.164, "c": 21.929}, "sites": [["Y", "3a", 0, 0, 0], ["Sc", "3a", 0, 0, 0.1771], ["Sb", "3a", 0, 0, 0.5811], ["Te", "3a", 0, 0, 0.7605]], "relaxed_in": "r²SCAN+rVV10", "starting_structure": "a calculated one from the Alexandria database"}, "ground_state": {"method": "r²SCAN+rVV10", "program": "our DFT code", "energy_above_hull_meV_per_atom": 69, "magnetic_order": "ferromagnetic", "kind_of_order_is_decided_in_this_method": false}, "notes_on_the_results": {"notes": ["The remaining notes are on the crystal's structure and ground state.", "The magnetic order is undecided, since the lowest states are too close to rank with confidence. DFT often gives a metal weak moments that the real one lacks, so this one's may not be real."]}, "run_times": {"this_property": ["Our DFT code, r²SCAN+rVV10 single point with Bader charges (4 atoms, 2,048 k-points, spin-polarised): 44 s on 16 vCPUs (AMD EPYC)."]}}